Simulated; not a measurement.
{"formula": "TlV2S4", "space_group": "Imm2", "property": "refractive index and optical absorption", "method": {"name": "r²SCAN by independent particles, moved to HSE06's gap, without excitons, local fields, phonons or spin–orbit coupling", "program": "dft", "known_error": "In our test on PbTe, whose gap spin–orbit coupling nearly closes, this method falsely made it a solar cell of 28% efficiency."}, "notes": ["Spin–orbit coupling, which is left out, may change the gap and this spectrum.", "HSE06 can open a false gap in a magnetic chalcogenide, pnictide or intermetallic compound of V, Cr, Fe, Co or Ni that is really a metal, or make a real gap far too wide: in one of our tests three times the measured one.", "The onsets share the error of HSE06's gap. In our tests on 44 magnetic insulators of 3d metals, HSE06 missed the measured gap, mostly an edge of absorption, by 0.7 eV on average, and was usually too wide.", "The remaining notes are on the crystal's structure and ground state.", "The ground state's two gaps alone don't show whether spin–orbit coupling has inverted the bands.", "r²SCAN can choose the wrong magnetic order, or give one to a crystal that really has none."], "caution": "Some of these results are doubtful; see the notes after them.", "values": {"refractive_index_at_long_wavelengths": 3.55, "electronic_permittivity": 12.6, "refractive_index_at_589_nm": 3.33, "refractive_index_at_589_nm_by_polarisation": {"along a": 3.61, "along b": 3.41, "along c": 2.93}, "birefringence_at_long_wavelengths": 0.615, "birefringence_at_589_nm": 0.703, "abbe_number": null, "onset_of_direct_absorption_at_1_per_μm_eV": 1.13, "onset_above_band_gap_eV": 0.34, "onset_of_direct_absorption_at_10_per_μm_eV": 1.21, "direct_absorption_at_589_nm_per_μm": 11, "efficiency_of_an_ideal_solar_cell_0.5_μm_thick_by_direct_absorption_percent": 20.0}, "structure": {"cell": {"a": 3.266, "b": 16.091, "c": 5.594}, "sites": [["Tl", "2a", 0, 0, 0], ["V", "4d", 0, 0.25, 0.0113], ["S", "4d", 0, 0.1595, 0.677], ["S", "4d", 0, 0.3401, 0.679]], "relaxed_in": "r²SCAN", "starting_structure": "a calculated one, made by putting other elements into a structure from the Materials Project or the Crystallography Open Database and relaxing it with the learned potential PET-OMat"}, "ground_state": {"method": "r²SCAN", "program": "dft", "energy_above_hull_meV_per_atom": 31, "magnetic_order": "antiferromagnetic"}, "notes_on_the_results": {"notes": ["Spin–orbit coupling takes much of r²SCAN's gap, so this spectrum, which lacks it, may be far from the real one.", "Every transition is moved up by 0.65 eV, which makes the least direct gap 1.13 eV, as in HSE06. The band gap in HSE06 is 0.79 eV, and without phonons nothing is absorbed between the two.", "The transition across r²SCAN's least direct gap is weak: its Kane energy 2|p|²/m is 0.14 eV, as a mean over polarisations (0.00 along a, 0.11 along b and 0.30 along c). The first transition at that point whose mean Kane energy is 1 eV or more lies 1.75 eV higher. But absorption is strong just above that gap, so the transition across the least direct gap doesn't describe the edge.", "Up to 8 eV, the mean ε₂, smoothed by 0.1 eV, has peaks of 11 at 1.3 eV, 7.7 at 1.7 eV, 10 at 2.5 eV and 12 at 4.5 eV.", "Light of 589 nm lies above the direct gap, so the index there is the real part of a complex one, which we haven't tested and which can change fast with the wavelength. The mean index rises by 0.0723 from 656 to 486 nm, for an Abbe number of 32.5, which doesn't count, since the crystal absorbs at or near those wavelengths.", "Sunlight (AM1.5G) offers 55.1 mA/cm² above the band gap of 0.79 eV, of which a film 500 nm thick on a mirror, with no reflection at its front, absorbs 43.3 by direct transitions. With only the radiative loss of a perfect absorber with that gap, a film's efficiency would be 20.0%. That is as uncertain as the absorption near the edge.", "The shift exceeds the gap that it corrects, so the strength of the absorption near the edge is uncertain. Where that absorption is strong, the index is uncertain too, even at long wavelengths. In a magnet one shift for all transitions is crude, and those within an ion's own shell, which colour many such crystals, are missing. Its magnetic order, with its orbitals, has less symmetry than the given structure, and so adds to any difference between polarisations. Domains, or warmth, would average that part out. With Tl, spin–orbit coupling could lower the edge by anything from almost nothing to about 1.2 eV, and no value from this spectrum is corrected for that. If p, d or f levels of Tl form a band edge, spin–orbit coupling mixes them, which can brighten a weak or forbidden transition, though not one that parity forbids.", "The order of its spins splits polarisations that the given structure makes alike, so the spread of the onsets is unsure, and the birefringence may owe something to that order.", "The remaining notes are on the crystal's structure and ground state.", "In its magnetic order, a distortion strains the crystal by up to 0.2% and shifts atoms by up to 0.02 Å, which is averaged out in the structure that is given.", "Calculated moments can open a gap as narrow as this crystal's in one that is really a metal, as r²SCAN's do in TaSe₂, though a real gap may also be wider."]}, "run_times": {"this_property": ["HSE06 single point with band energies, 2 runs (14 atoms, 40 k-points, bands at 8 k-points, spin-polarised): 79 s to 2.4 min each on 16 vCPUs (Intel Xeon).", "PBEsol+U single point, 2 runs (14 atoms, 10 k-points, spin-polarised): 10 to 12 s each on 4 vCPUs (AMD EPYC).", "PBEsol+U search for the lowest filling of the orbitals (14 atoms, 10 k-points, spin-polarised, light settings): 3.3 min on 4 vCPUs (Intel Xeon).", "PBEsol+U single point, 2 runs (14 atoms, 10 k-points, spin-polarised): 7 to 57 s each on 4 vCPUs (Intel Xeon).", "r²SCAN single point with independent-particle optics (14 atoms, 480 k-points, 140 bands, k·p interpolation between the k-points, spin-polarised): 2.8 min on 16 vCPUs (Intel Xeon).", "r²SCAN single point with independent-particle optics (14 atoms, 480 k-points, 1 k-point for the optics, 38 empty bands, spin-polarised): 2.3 min on 16 vCPUs (Intel Xeon).", "Together these used 2.7 vCPU-hours."]}}